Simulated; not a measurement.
{"material": "PbHfO₃/SrZrO₃ on PbHfO₃(001)", "family": "junctions of perovskite oxides", "design": {"substrate": "PbHfO3", "face": "001", "first": "PbHfO3", "second": "SrZrO3"}, "junction": "PbHfO₃/SrZrO₃ on PbHfO₃(001)", "structure": "perovskite", "substrate": "PbHfO₃", "face": "(001)", "method": {"program": "dft", "version": "0.2.0 for most permittivities and relaxations of superlattices", "settings": "PAW at 520 eV. Each layer is relaxed in r²SCAN as a strained bulk crystal. Its band edges are those of a dielectric-dependent hybrid, which is PBE0 with its share of exact exchange set once to the inverse of the layer's electronic permittivity in r²SCAN. r²SCAN adds the shifts from a finer k-mesh and from spin–orbit coupling. The potentials at the atoms of an r²SCAN superlattice line up the two layers, whose middles are held while the interfaces relax, and the barriers are the mean of its two interfaces'."}, "check_against_measurements": {"summary": "The barrier for holes was compared with five measured junctions (Schafranek et al., 2011; Treske et al., 2015; Baniecki et al., 2017; Kim et al., 2019; Hoffmann et al., 2026), which are too few for a verdict. Two of the five are photoemission values that their authors think 0.3 and 0.4 eV too small, and two more junctions were left out since laboratories disagree. Its mean error was 0.58 eV in a value, more than the measured values' mean size of 0.34 eV, and 0.43 eV in a change between two junctions, which beats predicting no change (0.73 eV) only through one of the five. Two barriers calculated as 1.1 eV were measured as 0.16 and 0.30 eV, and one calculated as −0.54 eV as 0.15 eV. HSE06, which hadn't been chosen beforehand, did better on the same five, with 0.37 eV in a value and 0.16 eV in a change. The barrier for electrons did worse than predicting no change, with a mean error of 1.2 eV on six junctions, whose values were derived from valence offsets and gaps, or from tunnelling fits that their authors call underestimates (Kim et al., 2017 and 2019; Cho et al., 2021). Alloys and the gaps are unchecked.", "properties": {"barrier for holes": {"bar": "missed, with too few cases, an error in a change of 0.43 eV, against a bar of 0.35 and 0.73 for predicting no change, and an error in a value of 0.58 eV, against a bar of 0.17", "least_change_taken_as_resolved": "0.75 eV"}}, "failed": {"barrier for electrons": "an error in a change of 0.83 eV, against a bar of 0.13 and 0.27 for predicting no change"}}, "warnings": "An alloy is one small ordered cell, the interfaces are undoped, and the atoms don't vibrate. Whether a layer could be grown, or would relax its strain, separate or take another structure, is untested. Each bulk layer keeps a centre of inversion, so a ferroelectric is calculated unpolarised. The superlattice's free planes can polarise. In five junctions with a titanate, barring their moves in the plane changed the r²SCAN line-up by up to 0.05 eV. Relaxed in the DFT code's r²SCAN, eleven alloys' lattice constants lay from 0.1% below to 0.8% above the interpolated ones, so an alloy's strains can be out by that much. Two B cations in equal amounts are in rock-salt order, whose gap may be far from a random alloy's. The layers share an AO plane at one interface and a BO₂ plane at the other, and the barriers are the mean of the two. Those planes leave no charge even where the cations' valences differ, so any electron gas is left out.", "definitions": "The barrier for electrons is the second layer's conduction edge less the first's, and that for holes is the first's valence edge less the second's. Of the four methods, the last is the result, and the only one that the check against measurements speaks of. The substrate only sets the lattice in the plane. Strain is positive under tension, against a lattice that in an alloy is interpolated linearly between calculated ones.", "barriers_from_the_first_layer_into_the_second_eV": {"r²SCAN": {"electrons": 0.524, "holes": 0.634}, "HSE06": {"electrons": 0.679, "holes": 0.928}, "dielectric-dependent hybrid": {"electrons": 0.861, "holes": 1.228}, "that hybrid with spin–orbit coupling": {"electrons": 1.222, "holes": 1.219}}, "calculated_alignment": "straddling (type I)", "layers": [{"material": "PbHfO₃", "is_an_ordered_model_of_an_alloy": false, "strains_along_the_cell_vectors_in_the_plane_percent": [0.0, 0.0], "principal_strains_in_the_plane_percent": [0.0, 0.0], "strain_along_the_growth_percent": -0.1, "mean_bonds_A": {"Hf–O": 2.089}, "mean_B_O_B_angles_degrees": {"in the plane": 159.4, "across the plane": 159.1}, "electronic_permittivity_r2scan": 5.77, "share_of_exact_exchange": 0.173, "orbitals_of_the_edges_r2scan": {"valence": {"O 2p": 0.765, "Pb 6s": 0.226}, "conduction": {"O 2s": 0.151, "O 2p": 0.065, "Hf 5s": 0.009, "Hf 6s": 0.007, "Hf 5d": 0.074, "Pb 6p": 0.692}}, "gap_eV": {"r²SCAN": 3.124, "HSE06": 3.696, "dielectric-dependent hybrid": 3.843, "that hybrid with spin–orbit coupling": 3.484}, "structure_before_relaxing_A": {"symbols": ["O", "O", "O", "O", "O", "O", "O", "O", "O", "O", "O", "O", "Hf", "Hf", "Hf", "Hf", "Pb", "Pb", "Pb", "Pb"], "cell": [[5.814, 0.0, 0.0], [0.0, 5.814, 0.0], [0.0, 0.0, 8.222]], "positions": [[1.30815, 1.59885, -0.205556], [4.21515, 1.30815, 0.205556], [1.59885, 4.50585, -0.205556], [4.50585, 4.21515, 0.205556], [0.290692, 0.0, 2.0555], [2.616308, 2.907, 2.0555], [1.30815, 1.59885, 4.316556], [4.21515, 1.30815, 3.905444], [1.59885, 4.50585, 4.316556], [4.50585, 4.21515, 3.905444], [-0.290692, 0.0, 6.1665], [3.197692, 2.907, 6.1665], [0.0, 0.0, 0.0], [2.907, 2.907, 0.0], [0.0, 0.0, 4.111], [2.907, 2.907, 4.111], [2.907, 0.0, 2.0555], [0.0, 2.907, 2.0555], [2.907, 0.0, 6.1665], [0.0, 2.907, 6.1665]]}, "structure_after_relaxing_A": {"symbols": ["O", "O", "O", "O", "O", "O", "O", "O", "O", "O", "O", "O", "Hf", "Hf", "Hf", "Hf", "Pb", "Pb", "Pb", "Pb"], "cell": [[5.814, 0.0, 0.0], [0.0, 5.814, 0.0], [0.0, 0.0, 8.213996]], "positions": [[1.283316, 1.622323, 7.927614], [4.190316, 1.284677, 0.286381], [1.623684, 4.529323, 7.927614], [4.530684, 4.191677, 0.286381], [0.377226, 0.03562, 2.053499], [2.529774, 2.94262, 2.053499], [1.283316, 1.622323, 4.393379], [4.190316, 1.284677, 3.820616], [1.623684, 4.529323, 4.393379], [4.530684, 4.191677, 3.820616], [5.436774, -0.03562, 6.160497], [3.284226, 2.87138, 6.160497], [0.0, -0.0, 0.0], [2.907, 2.907, 0.0], [0.0, -0.0, 4.106998], [2.907, 2.907, 4.106998], [2.946276, -0.061024, 2.053499], [-0.039276, 2.845976, 2.053499], [2.867724, 0.061024, 6.160497], [0.039276, 2.968024, 6.160497]]}}, {"material": "SrZrO₃", "is_an_ordered_model_of_an_alloy": false, "strains_along_the_cell_vectors_in_the_plane_percent": [0.03, 0.03], "principal_strains_in_the_plane_percent": [0.03, 0.03], "strain_along_the_growth_percent": -0.13, "mean_bonds_A": {"Zr–O": 2.1}, "mean_B_O_B_angles_degrees": {"in the plane": 156.2, "across the plane": 155.5}, "electronic_permittivity_r2scan": 4.25, "share_of_exact_exchange": 0.236, "orbitals_of_the_edges_r2scan": {"valence": {"O 2p": 0.979, "Sr 5s": 0.009}, "conduction": {"O 2p": 0.024, "Zr 4d": 0.976}}, "gap_eV": {"r²SCAN": 4.283, "HSE06": 5.302, "dielectric-dependent hybrid": 5.931, "that hybrid with spin–orbit coupling": 5.925}, "structure_before_relaxing_A": {"symbols": ["O", "O", "O", "O", "O", "O", "O", "O", "O", "O", "O", "O", "Zr", "Zr", "Zr", "Zr", "Sr", "Sr", "Sr", "Sr"], "cell": [[5.814, 0.0, 0.0], [0.0, 5.814, 0.0], [0.0, 0.0, 8.218303]], "positions": [[1.30815, 1.59885, -0.205443], [4.21515, 1.30815, 0.205443], [1.59885, 4.50585, -0.205443], [4.50585, 4.21515, 0.205443], [0.290721, 0.0, 2.054576], [2.616279, 2.907, 2.054576], [1.30815, 1.59885, 4.314594], [4.21515, 1.30815, 3.903709], [1.59885, 4.50585, 4.314594], [4.50585, 4.21515, 3.903709], [-0.290721, 0.0, 6.163727], [3.197721, 2.907, 6.163727], [0.0, 0.0, 0.0], [2.907, 2.907, 0.0], [0.0, 0.0, 4.109152], [2.907, 2.907, 4.109152], [2.907, 0.0, 2.054576], [0.0, 2.907, 2.054576], [2.907, 0.0, 6.163727], [0.0, 2.907, 6.163727]]}, "structure_after_relaxing_A": {"symbols": ["O", "O", "O", "O", "O", "O", "O", "O", "O", "O", "O", "O", "Zr", "Zr", "Zr", "Zr", "Sr", "Sr", "Sr", "Sr"], "cell": [[5.814, 0.0, 0.0], [0.0, 5.814, 0.0], [0.0, 0.0, 8.209689]], "positions": [[1.250692, 1.657381, 7.886805], [4.157692, 1.249619, 0.322883], [1.656308, 4.564381, 7.886805], [4.563308, 4.156619, 0.322883], [0.433786, 0.104568, 2.052422], [2.473214, 3.011568, 2.052422], [1.250692, 1.657381, 4.427728], [4.157692, 1.249619, 3.781961], [1.656308, 4.564381, 4.427728], [4.563308, 4.156619, 3.781961], [5.380214, -0.104568, 6.157267], [3.340786, 2.802432, 6.157267], [0.0, 0.0, 0.0], [2.907, 2.907, 0.0], [0.0, 0.0, 4.104844], [2.907, 2.907, 4.104844], [2.942859, -0.168565, 2.052422], [-0.035859, 2.738435, 2.052422], [2.871141, 0.168565, 6.157267], [0.035859, 3.075565, 6.157267]]}}], "superlattice": {"thicknesses_A": {"PbHfO₃": 22.6, "SrZrO₃": 26.7}, "atoms_held": [1, 3, 6, 8, 11, 14, 17, 20, 23, 26, 29, 31, 34, 36, 39, 42, 45, 48, 51, 53, 56, 59, 63, 66, 70, 73, 76, 79, 82, 85, 89, 92, 95, 98, 102, 105, 108, 111, 115, 118], "structure_before_relaxing_A": {"symbols": ["O", "O", "O", "O", "O", "O", "O", "O", "O", "O", "O", "O", "O", "O", "O", "O", "O", "O", "O", "O", "O", "O", "O", "O", "O", "O", "O", "O", "O", "O", "O", "O", "O", "Hf", "Hf", "Hf", "Hf", "Hf", "Hf", "Hf", "Hf", "Hf", "Hf", "Hf", "Pb", "Pb", "Pb", "Pb", "Pb", "Pb", "Pb", "Pb", "Pb", "Pb", "Pb", "O", "O", "O", "O", "O", "O", "O", "O", "O", "O", "O", "O", "O", "O", "O", "O", "O", "O", "O", "O", "O", "O", "O", "O", "O", "O", "O", "O", "O", "O", "O", "O", "O", "O", "O", "O", "O", "O", "O", "Zr", "Zr", "Zr", "Zr", "Zr", "Zr", "Zr", "Zr", "Zr", "Zr", "Zr", "Zr", "Zr", "Sr", "Sr", "Sr", "Sr", "Sr", "Sr", "Sr", "Sr", "Sr", "Sr", "Sr", "Sr", "Sr"], "cell": [[5.814, 0.0, 0.0], [0.0, 5.814, 0.0], [0.0, 0.0, 49.269978]], "positions": [[1.283316, 1.622323, 48.983596], [1.283316, 1.622323, 7.927614], [1.283316, 1.622323, 16.14161], [4.190316, 1.284677, 8.500377], [4.190316, 1.284677, 16.714373], [1.623684, 4.529323, 48.983596], [1.623684, 4.529323, 7.927614], [1.623684, 4.529323, 16.14161], [4.530684, 4.191677, 8.500377], [4.530684, 4.191677, 16.714373], [0.377226, 0.03562, 2.053499], [0.377226, 0.03562, 10.267495], [0.377226, 0.03562, 18.481491], [2.529774, 2.94262, 2.053499], [2.529774, 2.94262, 10.267495], [2.529774, 2.94262, 18.481491], [1.283316, 1.622323, 4.393379], [1.283316, 1.622323, 12.607375], [1.283316, 1.622323, 20.821371], [4.190316, 1.284677, 3.820616], [4.190316, 1.284677, 12.034612], [4.190316, 1.284677, 20.248608], [1.623684, 4.529323, 4.393379], [1.623684, 4.529323, 12.607375], [1.623684, 4.529323, 20.821371], [4.530684, 4.191677, 3.820616], [4.530684, 4.191677, 12.034612], [4.530684, 4.191677, 20.248608], [5.436774, 5.77838, 6.160497], [5.436774, 5.77838, 14.374493], [3.284226, 2.87138, 6.160497], [3.284226, 2.87138, 14.374493], [3.284226, 2.87138, 22.588489], [0.0, 0.0, 0.0], [0.0, 0.0, 8.213996], [0.0, 0.0, 16.427992], [2.907, 2.907, 8.213996], [2.907, 2.907, 16.427992], [0.0, 0.0, 4.106998], [0.0, 0.0, 12.320994], [0.0, 0.0, 20.53499], [2.907, 2.907, 4.106998], [2.907, 2.907, 12.320994], [2.907, 2.907, 20.53499], [2.946276, 5.752976, 2.053499], [2.946276, 5.752976, 10.267495], [2.946276, 5.752976, 18.481491], [5.774724, 2.845976, 2.053499], [5.774724, 2.845976, 10.267495], [5.774724, 2.845976, 18.481491], [2.867724, 0.061024, 6.160497], [2.867724, 0.061024, 14.374493], [0.039276, 2.968024, 6.160497], [0.039276, 2.968024, 14.374493], [0.039276, 2.968024, 22.588489], [1.250692, 1.657381, 24.318027], [1.250692, 1.657381, 32.527716], [1.250692, 1.657381, 40.737405], [4.157692, 1.249619, 24.963794], [4.157692, 1.249619, 33.173483], [4.157692, 1.249619, 41.383172], [4.157692, 1.249619, 0.322883], [1.656308, 4.564381, 24.318027], [1.656308, 4.564381, 32.527716], [1.656308, 4.564381, 40.737405], [4.563308, 4.156619, 24.963794], [4.563308, 4.156619, 33.173483], [4.563308, 4.156619, 41.383172], [4.563308, 4.156619, 0.322883], [0.433786, 0.104568, 26.693333], [0.433786, 0.104568, 34.903022], [0.433786, 0.104568, 43.112711], [2.473214, 3.011568, 26.693333], [2.473214, 3.011568, 34.903022], [2.473214, 3.011568, 43.112711], [1.250692, 1.657381, 29.068639], [1.250692, 1.657381, 37.278328], [1.250692, 1.657381, 45.488017], [4.157692, 1.249619, 28.422872], [4.157692, 1.249619, 36.632561], [4.157692, 1.249619, 44.84225], [1.656308, 4.564381, 29.068639], [1.656308, 4.564381, 37.278328], [1.656308, 4.564381, 45.488017], [4.563308, 4.156619, 28.422872], [4.563308, 4.156619, 36.632561], [4.563308, 4.156619, 44.84225], [5.380214, 5.709432, 22.588489], [5.380214, 5.709432, 30.798178], [5.380214, 5.709432, 39.007867], [5.380214, 5.709432, 47.217556], [3.340786, 2.802432, 30.798178], [3.340786, 2.802432, 39.007867], [3.340786, 2.802432, 47.217556], [0.0, 0.0, 24.640911], [0.0, 0.0, 32.8506], [0.0, 0.0, 41.060289], [2.907, 2.907, 24.640911], [2.907, 2.907, 32.8506], [2.907, 2.907, 41.060289], [2.907, 2.907, 0.0], [0.0, 0.0, 28.745755], [0.0, 0.0, 36.955444], [0.0, 0.0, 45.165133], [2.907, 2.907, 28.745755], [2.907, 2.907, 36.955444], [2.907, 2.907, 45.165133], [2.942859, 5.645435, 26.693333], [2.942859, 5.645435, 34.903022], [2.942859, 5.645435, 43.112711], [5.778141, 2.738435, 26.693333], [5.778141, 2.738435, 34.903022], [5.778141, 2.738435, 43.112711], [2.871141, 0.168565, 22.588489], [2.871141, 0.168565, 30.798178], [2.871141, 0.168565, 39.007867], [2.871141, 0.168565, 47.217556], [0.035859, 3.075565, 30.798178], [0.035859, 3.075565, 39.007867], [0.035859, 3.075565, 47.217556]]}, "structure_after_relaxing_A": {"symbols": ["O", "O", "O", "O", "O", "O", "O", "O", "O", "O", "O", "O", "O", "O", "O", "O", "O", "O", "O", "O", "O", "O", "O", "O", "O", "O", "O", "O", "O", "O", "O", "O", "O", "Hf", "Hf", "Hf", "Hf", "Hf", "Hf", "Hf", "Hf", "Hf", "Hf", "Hf", "Pb", "Pb", "Pb", "Pb", "Pb", "Pb", "Pb", "Pb", "Pb", "Pb", "Pb", "O", "O", "O", "O", "O", "O", "O", "O", "O", "O", "O", "O", "O", "O", "O", "O", "O", "O", "O", "O", "O", "O", "O", "O", "O", "O", "O", "O", "O", "O", "O", "O", "O", "O", "O", "O", "O", "O", "O", "Zr", "Zr", "Zr", "Zr", "Zr", "Zr", "Zr", "Zr", "Zr", "Zr", "Zr", "Zr", "Zr", "Sr", "Sr", "Sr", "Sr", "Sr", "Sr", "Sr", "Sr", "Sr", "Sr", "Sr", "Sr", "Sr"], "cell": [[5.814, 0.0, 0.0], [0.0, 5.814, 0.0], [0.0, 0.0, 49.269978]], "positions": [[1.295966, 1.58883, 48.904924], [1.283316, 1.622323, 7.927614], [1.271944, 1.634159, 16.139822], [4.190316, 1.284677, 8.500377], [4.194432, 1.293003, 16.7065], [1.596912, 4.506973, 48.901033], [1.623684, 4.529323, 7.927614], [1.616312, 4.527783, 16.150956], [4.530684, 4.191677, 8.500377], [4.524233, 4.20132, 16.707261], [0.282798, -0.147493, 2.041012], [0.377226, 0.03562, 10.267495], [0.350871, 0.146212, 18.482654], [2.621495, 2.750214, 2.053117], [2.529774, 2.94262, 10.267495], [2.51843, 2.832974, 18.477741], [1.360563, 1.536643, 4.400468], [1.283316, 1.622323, 12.607375], [1.31032, 1.602024, 20.839569], [4.199034, 1.276243, 3.868246], [4.190316, 1.284677, 12.034612], [4.193447, 1.29424, 20.258514], [1.548809, 4.444262, 4.395961], [1.623684, 4.529323, 12.607375], [1.633432, 4.543654, 20.820191], [4.526155, 4.181948, 3.867968], [4.530684, 4.191677, 12.034612], [4.498682, 4.230789, 20.281437], [5.434713, 5.713336, 6.162413], [5.436774, 5.77838, 14.374493], [3.288601, 2.805547, 6.164961], [3.284226, 2.87138, 14.374493], [3.262655, 2.787922, 22.577139], [0.007786, 0.048169, -0.038834], [0.0, 0.0, 8.213996], [0.00208, -0.015825, 16.421413], [2.907, 2.907, 8.213996], [2.913854, 2.925967, 16.427008], [0.004951, 0.04343, 4.11626], [0.0, 0.0, 12.320994], [0.014848, -0.042771, 20.538099], [2.904502, 2.951175, 4.122428], [2.907, 2.907, 12.320994], [2.909691, 2.941776, 20.530268], [2.969296, 6.071001, 2.051707], [2.946276, 5.752976, 10.267495], [2.982223, 5.875593, 18.499274], [5.752205, 3.157445, 2.051914], [5.774724, 2.845976, 10.267495], [5.815985, 2.725672, 18.465725], [2.874599, 0.170831, 6.156821], [2.867724, 0.061024, 14.374493], [0.034204, 3.07748, 6.155543], [0.039276, 2.968024, 14.374493], [0.03915, 2.751595, 22.579121], [1.251113, 1.676266, 24.375833], [1.250692, 1.657381, 32.527716], [1.250859, 1.657639, 40.734006], [4.178538, 1.274912, 24.968131], [4.157692, 1.249619, 33.173483], [4.156964, 1.25037, 41.379892], [4.138588, 1.205705, 0.191728], [1.722646, 4.630576, 24.378373], [1.656308, 4.564381, 32.527716], [1.65561, 4.565013, 40.733704], [4.552863, 4.18678, 24.993609], [4.563308, 4.156619, 33.173483], [4.563137, 4.157136, 41.379882], [4.594855, 4.121719, 0.188697], [0.429288, 0.113647, 26.694165], [0.433786, 0.104568, 34.903022], [0.432489, 0.106389, 43.106713], [2.477345, 3.005045, 26.698045], [2.473214, 3.011568, 34.903022], [2.471784, 3.014043, 43.104626], [1.252672, 1.655779, 29.068636], [1.250692, 1.657381, 37.278328], [1.24396, 1.665313, 45.469855], [4.160711, 1.24852, 28.430359], [4.157692, 1.249619, 36.632561], [4.152736, 1.247811, 44.839211], [1.660216, 4.565362, 29.069613], [1.656308, 4.564381, 37.278328], [1.661134, 4.572442, 45.470267], [4.569351, 4.151966, 28.425308], [4.563308, 4.156619, 36.632561], [4.56614, 4.154915, 44.840896], [5.427881, 5.954605, 22.580419], [5.38095, 5.707859, 30.799375], [5.380214, 5.709432, 39.007867], [5.395119, 5.713051, 47.209836], [3.341298, 2.802273, 30.800347], [3.340786, 2.802432, 39.007867], [3.325926, 2.802213, 47.202302], [0.012555, -0.049335, 24.650692], [0.0, 0.0, 32.8506], [-0.000824, 0.00085, 41.056648], [2.918201, 2.910335, 24.6528], [2.907, 2.907, 32.8506], [2.907068, 2.908067, 41.055217], [2.893873, 2.960428, -0.038108], [0.000545, -0.004713, 28.748984], [0.0, 0.0, 36.955444], [0.002047, 0.002626, 45.156019], [2.909452, 2.907363, 28.747636], [2.907, 2.907, 36.955444], [2.901496, 2.910098, 45.150972], [2.942768, 5.654755, 26.68915], [2.942859, 5.645435, 34.903022], [2.940641, 5.647212, 43.10812], [5.78141, 2.713067, 26.696048], [5.778141, 2.738435, 34.903022], [5.777745, 2.739182, 43.108815], [2.89376, 0.143774, 22.567891], [2.872016, 0.169217, 30.798047], [2.871141, 0.168565, 39.007867], [2.879247, 0.180871, 47.208142], [0.035864, 3.072956, 30.797299], [0.035859, 3.075565, 39.007867], [0.023484, 3.083398, 47.208914]]}}, "run_times": ["r²SCAN relaxation of a strained layer in the DFT code, 4 runs (20 atoms): 43 to 100 s each on 16 vCPUs (AMD EPYC, Intel Xeon).", "r²SCAN bands and permittivity of a strained layer in the DFT code, 2 runs (20 atoms): 123 to 128 s each on 16 vCPUs (Intel Xeon).", "r²SCAN, HSE06, dielectric-dependent hybrid and spin–orbit levels of a strained layer in the DFT code, 2 runs (20 atoms): 127 to 195 s each on 16 vCPUs (AMD EPYC).", "r²SCAN relaxation of the superlattice (120 atoms): 370 s on 16 vCPUs (Intel Xeon)."]}